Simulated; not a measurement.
{"formula": "Fe2NbV3(PO4)6", "space_group": "P1", "property": "refractive index and optical absorption", "method": {"name": "r²SCAN+U by independent particles, moved to HSE06's gap, without excitons, local fields, phonons or spin–orbit coupling", "program": "dft", "known_error": "We have no test on magnets, and in our tests on 54 other crystals with direct gaps over 1.2 eV, it missed the refractive index measured below the gap by 3% on average."}, "notes": ["In a magnet one shift for all transitions is crude, and those within an ion's own shell, which colour many such crystals, are missing.", "The onsets share the error of HSE06's gap. In our tests on 44 magnetic insulators of 3d metals, HSE06 missed the measured gap, mostly an edge of absorption, by 0.7 eV on average, and was usually too wide.", "Coordinates of k are in the reciprocal axes of the conventional cell.", "The remaining notes are on the crystal's structure and ground state.", "In our tests on oxides, the gap in r²SCAN with a U missed measured ones by 0.5 eV on average, and was about as often too wide as too narrow.", "r²SCAN+U can choose the wrong magnetic order, or give one to a crystal that really has none.", "With a U, an order of the d orbitals can distort a crystal far more than it really does."], "caution": "The crystal's structure or ground state is in some doubt; see the notes after the results.", "values": {"refractive_index_at_long_wavelengths": 1.8, "electronic_permittivity": 3.25, "refractive_index_at_589_nm": 1.86, "refractive_index_at_589_nm_by_polarisation": {"at 59° from c": 1.82, "at 54° from b": 1.84, "at 27° from a": 1.93}, "birefringence_at_long_wavelengths": 0.079, "birefringence_at_589_nm": 0.111, "abbe_number": null, "onset_of_direct_absorption_at_1_per_μm_eV": 2.62, "onset_above_band_gap_eV": 0.07, "onset_of_direct_absorption_at_10_per_μm_eV": 4.75, "direct_absorption_at_589_nm_per_μm": 0, "efficiency_of_an_ideal_solar_cell_0.5_μm_thick_by_direct_absorption_percent": 8.3}, "structure": {"cell": {"a": 8.447, "b": 8.586, "c": 8.601, "alpha": 60.08, "beta": 60.72, "gamma": 60.69}, "sites": [["Fe", "1a", 0, 0, 0], ["Fe", "1a", 0.4983, 0.5027, 0.5057], ["Nb", "1a", 0.3556, 0.3556, 0.3559], ["V", "1a", 0.1398, 0.1383, 0.1421], ["V", "1a", 0.6429, 0.6419, 0.6413], ["V", "1a", 0.8555, 0.8595, 0.8584], ["P", "1a", 0.0395, 0.7512, 0.461], ["P", "1a", 0.2445, 0.5429, 0.9509], ["P", "1a", 0.4546, 0.035, 0.7543], ["P", "1a", 0.5444, 0.9532, 0.2474], ["P", "1a", 0.7533, 0.459, 0.037], ["P", "1a", 0.9463, 0.2458, 0.5417], ["O", "1a", 0.0086, 0.8038, 0.6182], ["O", "1a", 0.0551, 0.9103, 0.2654], ["O", "1a", 0.0869, 0.736, 0.9463], ["O", "1a", 0.1105, 0.3178, 0.4909], ["O", "1a", 0.1835, 0.3842, 0.9949], ["O", "1a", 0.2433, 0.589, 0.4359], ["O", "1a", 0.2562, 0.0525, 0.9105], ["O", "1a", 0.3149, 0.491, 0.115], ["O", "1a", 0.3877, 0.9981, 0.1803], ["O", "1a", 0.4072, 0.5624, 0.7601], ["O", "1a", 0.4331, 0.2359, 0.5904], ["O", "1a", 0.4912, 0.1156, 0.3171], ["O", "1a", 0.4988, 0.8866, 0.6819], ["O", "1a", 0.5572, 0.7625, 0.4111], ["O", "1a", 0.5897, 0.4332, 0.2373], ["O", "1a", 0.6104, 0.0062, 0.8149], ["O", "1a", 0.6812, 0.4989, 0.887], ["O", "1a", 0.7402, 0.9496, 0.0918], ["O", "1a", 0.7523, 0.4068, 0.5594], ["O", "1a", 0.8078, 0.6166, 0.0086], ["O", "1a", 0.8906, 0.6757, 0.4991], ["O", "1a", 0.9104, 0.2627, 0.0573], ["O", "1a", 0.9443, 0.0877, 0.7354], ["O", "1a", 0.9919, 0.1842, 0.3858]], "relaxed_in": "r²SCAN+U (U = 2.5 eV on Fe and 1 eV on V)", "starting_structure": "a calculated one from the Materials Project"}, "ground_state": {"method": "r²SCAN+U", "program": "dft", "energy_above_hull_meV_per_atom": 24, "magnetic_order": "ferrimagnetic", "kind_of_order_is_decided_in_this_method": false}, "notes_on_the_results": {"notes": ["Every transition is moved up by 1.09 eV, which makes the least direct gap 2.59 eV, as in HSE06. The band gap in HSE06 is 2.56 eV, and without a phonon or the flip of a spin nothing is absorbed between the two.", "The transition across r²SCAN+U's least direct gap, at a point near k = (0.33, −0.2, 0.4), is forbidden or nearly so: its Kane energy 2|p|²/m is under 0.01 eV. No transition at that point up to 3.0 eV higher has a mean Kane energy of 1 eV.", "Some polarisation reaches 1 per μm at 2.61 eV, and at 2.75 eV all of them do, a spread of 0.14 eV. The first polarisation lies at 55° from c and the last at 57° from c, 27° apart. In between, the strongest absorption falls back to 1.1 per μm, at 2.70 eV.", "Up to 10 eV, the mean ε₂, smoothed by 0.1 eV, has peaks of 0.81 at 2.9 eV, 1.9 at 5.3 eV and 1.7 at 6.2 eV.", "The mean index rises by 0.0898 from 656 to 486 nm, for an Abbe number of 9.6, which doesn't count, since the crystal absorbs at or near those wavelengths.", "Sunlight (AM1.5G) offers 5.5 mA/cm² above the band gap of 2.56 eV, of which a film 500 nm thick on a mirror, with no reflection at its front, absorbs 4.0. With only the radiative loss of a perfect absorber with that gap, a film's efficiency would be 8.3%.", "The remaining notes are on the crystal's structure and ground state.", "The crystal's relaxation began in space group R3 with 36 atoms in the primitive cell, and didn't keep that symmetry.", "The magnetic order is undecided, since the lowest states are too close to rank with confidence."]}, "run_times": {"this_property": ["HSE06 single point with band energies (36 atoms, 3×3×3 k-mesh, bands at 10 k-points, spin-polarised): 3.0 min on 32 vCPUs (AMD EPYC).", "r²SCAN+U single point with independent-particle optics (36 atoms, 144 k-points, 72-point k-mesh for the optics, 260 bands, k·p interpolation between the k-points, spin-polarised): 6.1 min on 16 vCPUs (AMD EPYC).", "r²SCAN+U single point with independent-particle optics (36 atoms, 144 k-points, 1 k-point for the optics, 80 empty bands, spin-polarised): 15 min on 16 vCPUs (AMD EPYC).", "Together these used 7.3 vCPU-hours."]}}